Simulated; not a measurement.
{"formula": "Ba2RhIr3Sb4", "space_group": "P-4m2", "property": "plasma frequency and Fermi velocity", "method": {"name": "r²SCAN", "program": "The DFT code and BoltzTraP2 26.3.1", "known_error": "In our tests on 28 metals, its plasma frequencies missed the measured ones by 13% in the median and were mostly too high, most of all in the magnets Fe and FeSn, at 1.7 and 2.6 times the measured."}, "notes": ["BoltzTraP2 interpolated the bands from 594 irreducible k-points. The sums over the Fermi surface are at 300 K, without spin–orbit coupling. The plasma frequency is Drude's, unscreened. All electrons are taken to have one mean free path λ, which isn't calculated. Correlations that make electrons heavier are left out.", "These are the figures of the magnetic order that is given, and can change much with that order.", "The remaining notes are on the crystal's structure and ground state.", "The magnetic orders were compared without spin–orbit coupling, which is strong on Rh, and can change which is lowest."], "caution": "The crystal's structure or ground state is in some doubt; see the notes after the results.", "values": {"plasma_frequency_eV": 3.54, "rms_fermi_velocity_1e5_m_per_s": 4.83, "resistivity_times_mean_free_path_1e-16_ohm_m2": 20.1, "lowest_plasma_frequency_eV": 1.93, "highest_plasma_frequency_eV": 4.12, "resistivity_times_mean_free_path_along_best_axis_1e-16_ohm_m2": 14.6, "resistivity_times_mean_free_path_along_worst_axis_1e-16_ohm_m2": 80.6, "spin_polarisation_of_current_percent": 7}, "structure": {"cell": {"a": 4.679, "c": 10.577}, "sites": [["Ba", "2g", 0, 0.5, 0.2505], ["Rh", "1a", 0, 0, 0], ["Ir", "1b", 0.5, 0.5, 0], ["Ir", "2g", 0, 0.5, 0.6192], ["Sb", "1c", 0.5, 0.5, 0.5], ["Sb", "1d", 0, 0, 0.5], ["Sb", "2g", 0, 0.5, 0.8738]], "relaxed_in": "r²SCAN", "starting_structure": "a calculated one from the Alexandria database"}, "ground_state": {"method": "r²SCAN", "program": "dft", "energy_above_hull_meV_per_atom": 32, "magnetic_order": "ferromagnetic", "kind_of_order_is_decided_in_this_method": false}, "notes_on_the_results": {"notes": ["The plasma frequency is 4.12 eV in the ab plane and 1.93 along c, with a root mean square of 3.54.", "The resistivity times λ is 14.6 × 10⁻¹⁶ Ω m² in the ab plane and 80.6 along c, with a harmonic mean of 20.1.", "The mean plasma frequency is 2.59 eV for the majority spin and 2.41 eV for the minority spin, which add in squares. In these sums the two spins have 0.26 and 0.22 states per eV and atom, with root-mean-square velocities of 4.81 and 4.87 × 10⁵ m/s. With one relaxation time, the current's spin polarisation is 7%, in favour of the majority spin.", "The remaining notes are on the crystal's structure and ground state.", "The magnetic order is undecided, since the lowest states are too close to rank with confidence. DFT often gives a metal weak moments that the real one lacks, so this one's may not be real."]}, "run_times": {"this_property": ["r²SCAN single point with band energies, 7 runs (10 atoms, 512 k-points, spin-polarised): from 33 s (bands at 40 k-points) to 88 s (bands at 320 k-points) on 16 vCPUs (AMD EPYC), summing to 7.8 min.", "BoltzTraP2, band interpolation and Boltzmann transport, 4 runs (10 atoms): from 6 s (16 bands, 40 irreducible k-points) to 13 s (15 bands, 594 irreducible k-points) on 4 vCPUs (Intel Xeon), summing to 43 s.", "Together these used 2.1 vCPU-hours."]}}